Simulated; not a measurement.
{"formula": "ZrRuI6", "space_group": "P31m", "property": "relaxed structure and formation energy", "method": {"name": "r²SCAN+rVV10", "program": "our DFT code", "known_error": "On crystals of molecules or chains in our tests, it missed measured formation enthalpies by 0.07 eV per atom and volumes by 3% on average. Its competing phases and elements may have used any of our builds. Put on one zero, their energies agreed within 0.13 meV per atom in nine of ten, but about one magnetic run in fifty ended in another state."}, "notes": ["A learned potential took the relaxation's first steps, and DFT finished it. No distortion of lower symmetry was looked for, except any that an order of spins or orbitals brings, so the crystal may be unstable against one.", "The values with spin–orbit coupling rest on a further run, with no atom moved. All the others leave it out. In our tests on six compounds, our DFT code and VASP differed by 0.01 eV per atom on average in the coupling's effect on the formation energy.", "The hull is built from a list of measured and predicted phases of these elements, in the same method. Most of those were relaxed by a learned potential and then loosely by DFT, which in a few left the potential's cell as it was.", "In our tests the cohesive energies of 22 transition metals missed by 0.4 eV per atom on average, and a compound carries its elements' errors in proportion.", "A label such as I1 counts that element's sites, in the structure's order.", "Our list of phases has no other structure of this formula, so none was compared.", "The gap of a halide in r²SCAN+rVV10 is typically 25 to 35% too narrow, by our tests."], "structure": {"cell": {"a": 7.156, "c": 6.488}, "sites": [["Zr", "1a", 0, 0, 0], ["Ru", "1a", 0, 0, 0.4599], ["I", "3c", 0.3083, 0, 0.7101], ["I", "3c", 0.6742, 0, 0.2412]], "relaxed_in": "r²SCAN+rVV10", "before_relaxation": {"source": "a guess, made by putting other elements into another crystal's structure, and relaxing or resizing it with learned potentials", "space_group": "P31m", "cell": {"a": 7.459, "c": 6.434}, "sites": [["Zr", "1a", 0, 0, 0], ["Ru", "1a", 0, 0, 0.4648], ["I", "3c", 0.3005, 0, 0.7136], ["I", "3c", 0.6854, 0, 0.2425]]}}, "values": {"formation_energy_eV_per_atom": -0.716, "energy_above_hull_meV_per_atom": 0, "cohesive_energy_eV_per_atom": 3.39, "band_gap_eV": 1.38, "gap_is_direct": true, "least_direct_gap_eV": 1.38, "density_g_per_cm3": 5.5, "volume_Å3_per_atom": 35.97, "magnetic_order": "none", "formation_energy_with_spin_orbit_eV_per_atom": -0.7, "band_gap_with_spin_orbit_eV": 1.34, "least_direct_gap_with_spin_orbit_eV": 1.36, "dimensions_of_bonding": 1, "is_polar": true, "nearest_neighbours_Å": {"Ru–I": 2.73, "Zr–I": 2.81}, "neighbours": {"Zr": "6 I (3 at 2.81 and 3 at 2.90 Å) and 2 Ru at 2.98 and 3.50 Å [ZrI₆ octahedron, angles 82 to 93°]", "Ru": "6 I (3 at 2.73 and 3 at 2.74 Å) and 2 Zr at 2.98 and 3.50 Å [RuI₆ octahedron, angles 88 to 95°]", "I1": "1 Ru at 2.74 Å and 1 Zr at 2.90 Å (Ru–I–Zr 77°)", "I2": "1 Ru at 2.73 Å and 1 Zr at 2.81 Å (Ru–I–Zr 65°)"}, "lowest_mixture_of_other_formulas": [{"formula": "ZrI4", "space_group": "P2/c", "share_of_atoms": 0.625, "formation_energy_eV_per_atom": -1.061, "structure_is_from": "the Materials Project"}, {"formula": "RuI3", "space_group": "R-3", "share_of_atoms": 0.333, "formation_energy_eV_per_atom": -0.144, "structure_is_from": "Alexandria"}, {"formula": "Ru", "share_of_atoms": 0.042}], "energy_above_that_mixture_meV_per_atom": -5}, "notes_on_the_results": {"notes": ["Through its 6 I, Zr shares faces with 2 Ru. Through its 6 I, Ru shares faces with 2 Zr.", "The strongest bonds, judged by their lengths, form chains, and the shortest contact between those is I–I at 4.01 Å.", "The formation energy is relative to ω-Zr (lower in r²SCAN+rVV10 than its usual form), hcp Ru and solid I₂.", "The relaxed crystal is itself among the listed phases, one built by analogy with a form of ZrVI₆.", "No moments survive from a start with parallel spins.", "The band gap is direct, at M."]}, "run_times": {"relaxation_and_ground_state": ["The learned potential PET-MAD, first guess at the structure, which DFT may not use (8 atoms): 11 s on 4 vCPUs (AMD EPYC).", "Our DFT code, r²SCAN+rVV10 single point, 2 runs (8 atoms): 9 s (3×3×3 k-mesh) and 21 s (36 k-points, spin-polarised) on 4 vCPUs (Intel Xeon).", "Our DFT code, r²SCAN+rVV10 relaxation (8 atoms, 36 k-points, 6 steps): 22 s on 4 vCPUs (Intel Xeon).", "Our DFT code, r²SCAN+rVV10 relaxation (8 atoms, 150 k-points, 2 steps): 9 s on 16 vCPUs (Intel Xeon).", "Our DFT code, r²SCAN+rVV10 single point with band energies, 2 runs (8 atoms, 4×4×4 k-mesh): 25 s (bands at 15 k-points) and 29 s (bands at 49 k-points) on 4 vCPUs (Intel Xeon).", "Our DFT code, r²SCAN+rVV10+SOC single point with band energies (8 atoms, 3×3×3 k-mesh, bands at 10 k-points): 13 s on 16 vCPUs (Intel Xeon).", "Together these used 14 vCPU-minutes."]}}